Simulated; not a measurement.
{"formula": "SiC", "crystal": "3C-SiC", "space_group": "F-43m", "property": "how much a point defect lowers the lattice thermal conductivity", "of": {"defect": "Mg on C's site", "site": "4c (0.25, 0.25, 0.25)", "charge": 3, "unpaired_electrons": 1, "masses_amu": {"Mg": 24.3, "C": 12.0}, "1e20_per_cm3_as_percent_of_the_atoms": 0.1}, "method": {"programs": "VASP 6.6.1, with our own scripts for the relaxations and force constants", "steps": ["The defect's spin and starting structure were taken from a separate search of ours in VASP, among several structures.", "The aim was to relax it in r²SCAN in supercells of 64 and 216 sites, and in HSE06 and PBEsol in 64, in a uniform background charge, and to take its force constants from moving the nearby atoms by ±0.02 Å, for its scattering of phonons. The runs have a cutoff of 420 eV and one k-point, away from Γ, but for r²SCAN's relaxation in the small supercell, which has 4 symmetric ones."], "sites_in_the_supercells": {"small": 64, "large": 216}}, "no_result": "Relaxed in r²SCAN, in the small supercell with 4 symmetric k-points, its highest filled level lies only 0.07 eV below the lowest empty one of that spin. Its vibrations would then mix those levels, which force constants don't describe.", "structure": {"host": {"cell_in_Å": {"r²SCAN": {"a": 4.354}, "HSE06": {"a": 4.344}, "PBEsol": {"a": 4.358}}, "sites_in_r²SCAN": [["Si", "4a", 0.0, 0.0, 0.0], ["C", "4c", 0.25, 0.25, 0.25]], "starting_structure": "a measured one from the Crystallography Open Database"}}, "notes": ["VASP prints its BRMIX warning once in a charged cell's first, rough run, since that starts from neutral atoms' density. That one is harmless."], "run_times": ["r²SCAN relaxation in VASP (64 atoms): 1,129 s on 32 vCPUs (AMD EPYC)."]}